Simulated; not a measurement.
{"material": "A free film of antipolar orthorhombic (Pbca) HfO2 with (210) faces, 7 layers of cations thick, at its crystal's own lattice, bare", "series": ["A free film of antipolar orthorhombic (Pbca) HfO2 with (210) faces, at its crystal's own lattice, bare. What changes is the thickness.", "A free film of HfO2 with faces that come from the fluorite cube's {110}, 7 layers of cations thick, at its crystal's own lattice, bare. What changes is the phase and its face.", "A free film of a compound in the phase antipolar orthorhombic (Pbca) with (210) faces, 7 layers of cations thick, at its crystal's own lattice, bare. What changes is the compound."], "method": "Plane-wave PAW DFT in VASP 6.6.1, with static nuclei and a 600 eV cutoff, on a neutral periodic film of Hf28O56 with 14 Å of vacuum and a dipole correction. It was cut from the crystal's r²SCAN+rVV10 structure (indexed on a cell of 9.976, 5.215 and 5.042 Å at 90.0°, 90.0° and 90.0°), with a face of 5.042 × 14.434 Å at 90.0°. Energies are on a 2×1 k-mesh that is shifted off Γ. Levels are on a 2×2 one with Γ, which can miss a band's edge, and so are HSE06's energies, as differences from r²SCAN+rVV10's. One-shot HSE06 is HSE06's energy and levels on r²SCAN+rVV10's orbitals, without self-consistency. There is no vibrational energy, substrate or electrode. The learned potential PET-MAD, with an electrostatic term of ours, relaxed 2661 arrangements of a face on 5 cuts of the crystal, with the inside held, and then 93 whole films. It also relaxed 5 starts made from the forms that like films take at another thickness or strain, in a smaller cell or in a like compound. With steps from PET-MAD, r²SCAN+rVV10 relaxed 4 structures, and this is the lowest that keeps the phase. The others ended +0.00, +0.00 and +0.57 eV from it. No larger cell was searched, and no other phase unless this film or a like one fell into it. Every atom was free, with no symmetry. The other functionals' values are single points on that structure and on its crystal's. By our own marks, a film keeps its phase if at most a twentieth of its middle layers' bonds break, as few are new, and as vectors they lie within 0.35 Å of the crystal's on average. A bond that moves by over 1.2 Å counts as broken.", "known_errors": ["r²SCAN+rVV10's bare surface energies, as means over Wulff shapes, against 17 measured on oxides, nearly all by calorimetry on powders: 28% off on average (our mark is 25%), and 7 are too large in size; the changes between them are 79% off (mark 50%), and 37 of 49 go the right way. This missed our marks. The measurements disagree too: monoclinic ZrO2 has 3.45 J/m² by its heat of solution (Radha et al., 2009), and 1.93 by that of adsorbing water (Drazin and Castro, 2015).", "r²SCAN+rVV10's shifts of the outer atoms, against 18 from diffraction on TiO2, Al2O3, MgO and ZnO: 64% off on average (our mark is 40%), and 12 are too large in size; 16 of 18 have the right sign. This missed our marks.", "The crystals' ionisation energies in HSE06, one-shot or self-consistent, against 9 from photoemission on oxides and GaN: 7% off on average (our mark is 10%), and 3 are too large in size; the changes between them are 71% off (mark 50%), and 24 of 27 go the right way. This missed our marks.", "A search with twice the effort, from another seed, found a lower form, by over 0.02 J/m², in 0 of 40 bare films that keep their phase. The largest gain was 0.00 J/m², or 0% of their mean surface energy.", "The records give the forms so found, but a film with no such start may have missed as much.", "In PBEsol, Quantum ESPRESSO's energies for each area differ from VASP's by 1.1% on average, in 82 of our bare films.", "On average over the 348 of our bare HfO2 films that had both, one-shot HSE06 differs from self-consistent HSE06 by 0.3% in the energy for each area, +0.05 eV (+0.6%) in the ionisation energy and +0.13 eV (+2.5%) in the gap.", "Another code, our DFT code, with its own PAW files, puts the polar, antipolar and tetragonal crystals' r²SCAN+rVV10 energies over the monoclinic's within 2.1 meV per cation of VASP's, and within 3.5%."], "thickness_at_the_crystal's_density_nm": 1.26, "r²SCAN+rVV10_phase": "Of the 134 bonds that its middle has as cut, it has broken 0, and it has made 0 new. As vectors they lie 0.08 Å from the crystal's. The coordination there is 6.8. So it keeps its phase.", "energies": {"about": "The film's energy over that of its crystal, for the area of its two faces, so it's their mean.", "surface_energy_J_per_m2": {"r²SCAN+rVV10": 2.159, "r²SCAN": 1.897, "PBEsol": 1.769, "LDA": 1.998, "one-shot HSE06": 1.744, "spread_as_percent_of_the_main_value": 19}, "the_compound's_usual_phase": "monoclinic (P2₁/c)", "the_film's_energy_over_that_phase's_crystal_meV_per_cation": {"r²SCAN+rVV10": 724.4, "r²SCAN": 659.4, "PBEsol": 616.1, "LDA": 677.0, "one-shot HSE06": 622.7}, "its_own_crystal's_part_of_that_meV_per_cation": {"r²SCAN+rVV10": 24.0, "r²SCAN": 44.1, "PBEsol": 42.3, "LDA": 28.9, "one-shot HSE06": 56.9}}, "r²SCAN+rVV10_stress": {"about": "The film's stress beyond its crystal's, as the mean of its two faces. It's positive where a face would shrink, and x is along the cell's first axis.", "surface_stress_N_per_m": {"xx": -1.92, "yy": 3.9, "xy": 0.0}}, "levels_eV": {"the_top's_vacuum_over_the_bottom's": {"r²SCAN+rVV10": -0.11, "r²SCAN": -0.12, "PBEsol": -0.12, "LDA": -0.11}, "about_the_edges": "Against the vacuum beside each face. The film's own edges are its last filled and first empty levels, wherever in the film they lie. The crystal's edges are those of the bulk, placed by the mean potential at the middle layers' cations, so they leave out surface states and confinement.", "the_film's_own_edges": {"r²SCAN+rVV10": {"top": {"ionisation_energy": 5.44, "electron_affinity": 1.64}, "bottom": {"ionisation_energy": 5.55, "electron_affinity": 1.75}, "gap": 3.8}, "one-shot HSE06": {"top": {"ionisation_energy": 6.22, "electron_affinity": 1.41}, "bottom": {"ionisation_energy": 6.33, "electron_affinity": 1.52}, "gap": 4.8}}, "the_crystal's_edges": {"r²SCAN+rVV10": {"top": {"ionisation_energy": 6.39, "electron_affinity": 1.47}, "bottom": {"ionisation_energy": 6.5, "electron_affinity": 1.58}, "gap": 4.92}, "one-shot HSE06": {"top": {"ionisation_energy": 7.15, "electron_affinity": 0.97}, "bottom": {"ionisation_energy": 7.26, "electron_affinity": 1.08}, "gap": 6.18}}}, "r²SCAN+rVV10_structure": {"about": "Coordinations are Hoppe's effective ones, with their weighted bond lengths. An anion's charge is Bader's, with its hydrogens'. A face's anions are those down to 1.2 Å under its outer layer of cations.", "space_group_within_0.05_A": "Pc", "its_cut_leaves_two_like_faces": false, "the_crystal": {"coordination": 6.9, "bond_A": 2.132, "bader_charge_e": 2.66, "anions": ["8 O on 3 cations at 2.10 Å, -1.33 e", "8 O on 4 cations at 2.17 Å, -1.34 e"]}, "layers_of_cations_from_the_top": {"coordination": [5.3, 6.7, 6.9, 6.8, 6.8, 6.7, 4.6], "bond_A": [2.061, 2.128, 2.128, 2.133, 2.133, 2.135, 2.039], "bader_charge_e": [2.57, 2.65, 2.66, 2.66, 2.66, 2.65, 2.58]}, "spacings_between_them_A": [1.28, 2.209, 1.506, 2.036, 1.658, 1.824], "their_changes_from_the_crystal's_percent": [-17.3, 7.4, -2.8, -1.0, 7.1, -11.3], "each_face's_anions_and_any_foreign_ones_inside": {"top": ["2 O on 2 cations at 1.99 Å, -1.25 e", "8 O on 3 cations at 2.10 Å, -1.31 e"], "bottom": ["4 O on 2 cations at 2.00 Å, -1.27 e", "4 O on 3 cations at 2.15 Å, -1.32 e"]}, "cell_A": [[5.042, 0.0, 0.0], [0.0, 14.434, 0.0], [0.0, 0.0, 25.8]], "fractional_positions": {"O": "0.0014 0.6098 0.7285; 0.4989 0.1098 0.7285; 0.0969 0.8056 0.7275; 0.4033 0.3056 0.7275; 0.9814 0.1234 0.7255; 0.5188 0.6234 0.7255; 0.6004 0.8708 0.7075; 0.8998 0.3708 0.7075; 0.1134 0.9764 0.6810; 0.3868 0.4764 0.6810; 0.9984 0.2292 0.6472; 0.5017 0.7292 0.6472; 0.6138 0.0337 0.6440; 0.8864 0.5337 0.6440; 0.5029 0.2249 0.6435; 0.9973 0.7249 0.6435; 0.9992 0.8737 0.5922; 0.5010 0.3737 0.5922; 0.1226 0.0680 0.5897; 0.3775 0.5680 0.5897; 0.5000 0.8816 0.5874; 0.0002 0.3816 0.5874; 0.6308 0.1302 0.5531; 0.8693 0.6302 0.5531; 0.3706 0.7347 0.5409; 0.1295 0.2347 0.5409; 0.9971 0.4836 0.5077; 0.5030 0.9836 0.5077; 0.6329 0.3021 0.5064; 0.8672 0.8021 0.5064; 0.4953 0.4887 0.5049; 0.0048 0.9886 0.5049; 0.9995 0.1358 0.4514; 0.5006 0.6358 0.4514; 0.3653 0.8265 0.4483; 0.1348 0.3265 0.4483; 0.5014 0.1438 0.4476; 0.9987 0.6438 0.4476; 0.8631 0.8930 0.4128; 0.6369 0.3930 0.4128; 0.3687 0.9942 0.4032; 0.1313 0.4942 0.4032; 0.6341 0.5638 0.3679; 0.8660 0.0637 0.3679; 0.5101 0.2456 0.3665; 0.9899 0.7456 0.3665; 0.4843 0.7521 0.3647; 0.0157 0.2521 0.3647; 0.3591 0.0788 0.3129; 0.1409 0.5789 0.3129; 0.0051 0.3954 0.3061; 0.4948 0.8954 0.3061; 0.5199 0.3988 0.3054; 0.9800 0.8988 0.3054; 0.7026 0.6579 0.2715; 0.7972 0.1579 0.2715", "Hf": "0.7489 0.0040 0.7126; 0.7513 0.5040 0.7126; 0.7269 0.2336 0.7104; 0.7733 0.7336 0.7104; 0.2434 0.1106 0.6637; 0.2568 0.6106 0.6637; 0.2503 0.3478 0.6600; 0.2499 0.8478 0.6600; 0.7417 0.7568 0.5793; 0.7585 0.2568 0.5793; 0.7406 0.4947 0.5732; 0.7595 0.9947 0.5732; 0.2523 0.3675 0.5201; 0.2478 0.8675 0.5201; 0.2558 0.1090 0.5158; 0.2443 0.6090 0.5158; 0.7578 0.5170 0.4420; 0.7423 0.0170 0.4420; 0.7634 0.2607 0.4360; 0.7367 0.7607 0.4360; 0.2512 0.1290 0.3808; 0.2488 0.6290 0.3808; 0.2660 0.3759 0.3687; 0.2340 0.8759 0.3687; 0.7608 0.2816 0.3068; 0.7391 0.7816 0.3068; 0.7836 0.5288 0.3013; 0.7164 0.0288 0.3013"}}, "run_times": ["a crystal's r²SCAN+rVV10 relaxation in VASP, with steps from PET-MAD, 2 runs (12 to 24 atoms): 473 to 482 s each on 16 vCPUs (AMD EPYC).", "a search of the faces with the learned potential PET-MAD, 6 runs (84 atoms): 317 to 1,942 s each on 16 vCPUs (AMD EPYC, Intel Xeon).", "a film's r²SCAN+rVV10 relaxation in VASP, with steps from PET-MAD, 5 runs (84 atoms): 552 to 2,381 s each on 32 vCPUs (AMD EPYC, Intel Xeon).", "relaxations with the learned potential PET-MAD, 3 runs (84 atoms): 51 to 80 s each on 8 vCPUs (AMD EPYC, Intel Xeon).", "a film's single points in VASP, in r²SCAN+rVV10, r²SCAN, PBEsol and the LDA, with Bader's charges by critic2 (84 atoms): 1,494 s on 32 vCPUs (AMD EPYC).", "a film's one-shot HSE06 single point in VASP, after one in r²SCAN+rVV10 (84 atoms): 2,415 s on 32 vCPUs (AMD EPYC).", "a crystal's single points in VASP, in r²SCAN+rVV10, r²SCAN, PBEsol and the LDA, with Bader's charges by critic2, 3 runs (12 to 24 atoms): 176 to 404 s each on 16 vCPUs (AMD EPYC).", "a crystal's one-shot HSE06 single point in VASP, after one in r²SCAN+rVV10, 2 runs (24 atoms): 238 to 648 s each on 16 vCPUs (AMD EPYC).", "a crystal's one-shot HSE06 single point in VASP, after one in r²SCAN+rVV10 (12 atoms): 135 s on 8 vCPUs (AMD EPYC)."]}